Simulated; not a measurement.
{"material": "amorphous Sb₄₀Ge₂₄Se₃₆", "nominal_atomic_percent": {"Ge": 24.0, "Sb": 40.0, "Se": 36.0}, "how_its_cells_were_made": "A learned potential (a NEP) cooled 6 melts of about 100 atoms (starting temperature 1200 K) at 0.7 K/ps, under 0.3 GPa, and another, PET-MAD, annealed them. VASP, in r²SCAN+rVV10 without spin, then relaxed each glass's atoms and volume at 0 K. The melts were cooled under a load, which was chosen to bring six trial glasses near their measured densities. So fast a quench leaves more disorder than a real glass has, and the composition may really crystallise or unmix.", "cell": "Number 5 of 6. One cell's values scatter about the glass's.", "atoms_in_the_cell": {"Ge": 24, "Sb": 40, "Se": 36}, "structure": {"method": "A learned potential's quench, last relaxed in r²SCAN+rVV10 by our DFT code.", "cubic_cell_side_angstrom": 14.263, "positions_angstrom": {"Ge": [[4.73, 3.54, 12.75], [11.7, 10.33, 4.64], [11.3, 5.1, 4.94], [7.19, 4.38, 5.27], [9.73, 6.66, 10.45], [7.9, 9.47, 6.76], [9.68, 13.94, 1.85], [5.25, 12.72, 7.59], [11.23, 9.3, 8.78], [0.66, 7.98, 5.3], [11.75, 9.8, 12.56], [10.42, 6.19, 14.22], [11.71, 10.78, 0.61], [12.06, 9.25, 2.48], [5.11, 4.05, 2.38], [3.45, 13.44, 4.61], [12.63, 3.49, 11.32], [6.38, 5.99, 3.48], [9.45, 11.6, 1.1], [3.5, 8.87, 11.54], [2.58, 6.26, 5.53], [11.5, 8.64, 6.41], [0.57, 11.5, 3.06], [12.8, 2.15, 3.17]], "Sb": [[3.09, 9.78, 7.79], [13.47, 12.73, 1.1], [4.53, 5.65, 9.32], [7.6, 8.13, 2.08], [0.79, 5.79, 13.46], [12.18, 0.36, 13.15], [3.57, 0.43, 8.22], [2.9, 4.15, 7.43], [1.85, 2.56, 4.63], [3.86, 11.57, 11.07], [1.72, 1.84, 11.51], [5.2, 2.41, 6.58], [6.11, 0.67, 0.94], [4.97, 9.6, 1.93], [12.12, 1.03, 10.38], [8.11, 5.64, 7.49], [7.88, 11.43, 13.19], [13.8, 2.78, 13.7], [6.74, 3.77, 9.4], [9.31, 1.29, 5.35], [1.17, 11.97, 13.34], [4.8, 7.64, 4.83], [11.09, 2.08, 7.48], [11.43, 14.22, 3.88], [13.59, 12.13, 5.37], [8.75, 13.09, 9.24], [12.46, 11.63, 9.47], [6.85, 6.83, 13.32], [4.34, 0.9, 12.21], [13.88, 5.92, 1.83], [9.37, 1.61, 9.8], [7.3, 4.05, 12.25], [11.88, 3.82, 1.29], [2.08, 8.45, 13.82], [0.79, 2.42, 8.8], [7.9, 10.79, 3.11], [9.81, 1.56, 14.26], [4.5, 1.61, 3.91], [7.79, 0.09, 12.86], [0.49, 8.81, 2.74]], "Se": [[9.57, 11.35, 5.05], [7.57, 14.21, 2.98], [7.02, 3.14, 1.16], [5.58, 10.87, 9.15], [1.73, 14.05, 6.12], [3.11, 4.65, 11.34], [10.57, 4.6, 11.75], [9.38, 7.65, 5.79], [0.48, 9.98, 6.73], [5.81, 8.16, 11.28], [10.89, 12.83, 7.72], [0.59, 13.65, 11.42], [0.75, 1.43, 2.58], [4.15, 7.42, 0.73], [5.48, 11.42, 0.03], [10.68, 4.66, 7.42], [2.33, 8.01, 9.61], [3.5, 4.0, 0.5], [13.11, 6.82, 6.35], [10.93, 12.05, 11.53], [12.0, 7.43, 10.01], [10.56, 7.42, 2.32], [14.01, 4.63, 9.68], [4.68, 11.59, 5.57], [14.15, 10.11, 12.01], [5.89, 7.61, 7.2], [2.06, 11.71, 9.2], [2.12, 5.04, 3.5], [13.12, 3.34, 5.21], [7.36, 13.66, 7.07], [2.69, 12.48, 2.57], [12.75, 7.18, 13.91], [8.88, 9.49, 9.09], [5.64, 0.99, 9.99], [9.22, 3.56, 4.09], [9.2, 7.97, 12.71]]}}, "density": {"method": "The volume that VASP's r²SCAN+rVV10 gave after the learned potential's quench.", "known_error": "It was about 4% under the measured density in 32 chalcogenide glasses and films.", "g_per_cm3": 5.41}, "thermal_conductivity": {"method": "Calculated by the harmonic theory of Allen and Feldman, in r²SCAN+rVV10 without spin, by our plane-wave PAW DFT code. That relaxed the cell's atoms again at its volume, to 0.003 eV/Å, and found its force constants by perturbation theory, at 300 eV and Γ. They were interpolated to 4×4×4 wavevectors. The long-ranged forces of the Born charges are left out in this cell, where the filled and empty levels at that k-point, which may be a defect's, lie within 0.5 eV, and the levels there are smeared by 0.05 eV. A mode's diffusivity sums its couplings to the others by the heat flux, and we gave that sum's delta function a Gaussian's standard deviation of 0.36 meV, which is four spacings of the lower half of the modes. The modes have Bose–Einstein statistics, and the structure is frozen at every temperature. Anharmonicity, the long free paths of sound waves, any electrons' heat and a film's interfaces are left out.", "known_error": "It usually reads low, and it failed its check on changes. For about 35 chalcogenide glasses and films at room temperature, it gave a median of about 0.75 of the measured value, and 0.6 to 1.15 for eight in ten. Most bulk selenides read about 0.7, as did Ge₂Sb₂Te₅, the best-measured film, while one laboratory's films and two Te-rich glasses mostly read high. It followed the changes among bulk Ge–Ga–Se glasses, but among like tellurides it did worse than assuming none. Other temperatures are unchecked, and many such glasses soften or crystallise below 600 K.", "cautions": ["Some of these results are doubtful; see the notes after them."], "at_300_k_w_per_m_k": 0.171, "along_x_y_and_z_at_300_k_w_per_m_k": [0.177, 0.167, 0.17], "by_temperature_w_per_m_k": {"100 K": 0.158, "150 K": 0.166, "200 K": 0.169, "250 K": 0.17, "300 K": 0.171, "400 K": 0.172, "500 K": 0.173, "600 K": 0.173}, "notes_on_the_results": {"cautions": ["In this cell, some interpolated modes away from Γ are imaginary, and are left out."]}}, "run_times": ["r²SCAN+rVV10 relaxation, perturbation theory and Allen–Feldman sums in our DFT code (100 atoms): 935 s on 16 vCPUs (AMD EPYC)."]}